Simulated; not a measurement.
{"formula": "Na2Zn3SnP4", "space_group": "Cm", "property": "relaxed structure and formation energy", "method": {"name": "r²SCAN", "program": "dft", "known_error": "On compounds other than oxides and halides in our tests, it missed measured formation enthalpies by 0.06 eV per atom and volumes by 1.6% on average. Its competing phases and elements may have used any of our builds. Put on one zero, their energies agreed within 0.13 meV per atom in nine of ten, but about one magnetic run in fifty ended in another state."}, "notes": ["A learned potential took the relaxation's first steps, and DFT finished it. No distortion of lower symmetry was looked for, except any that an order of spins or orbitals brings, so the crystal may be unstable against one.", "The values with spin–orbit coupling rest on a further run, with no atom moved. All the others leave it out.", "The hull is built from a list of measured and predicted phases of these elements, in the same method. Most of those were relaxed by a learned potential and then loosely by DFT, which in a few left the potential's cell as it was.", "A label such as Na1 counts that element's sites, in the structure's order.", "The formation energy is relative to bcc Na, hcp Zn, grey Sn and black P (measured enthalpies usually start from red P or else from white P, which lies higher).", "Our list of phases has no other structure of this formula, so none was compared."], "caution": "Some of these results are doubtful; see the notes after them.", "structure": {"cell": {"a": 16.361, "b": 4.011, "c": 6.935, "beta": 115.1}, "sites": [["Na", "2a", 0, 0, 0], ["Na", "2a", 0.4909, 0, 0.4915], ["Zn", "2a", 0.1448, 0, 0.8031], ["Zn", "2a", 0.2956, 0, 0.6166], ["Zn", "2a", 0.6577, 0, 0.3374], ["Sn", "2a", 0.8084, 0, 0.1445], ["P", "2a", 0.1263, 0, 0.4579], ["P", "2a", 0.3649, 0, 0.0094], ["P", "2a", 0.6362, 0, 0.9724], ["P", "2a", 0.8591, 0, 0.539]], "relaxed_in": "r²SCAN", "before_relaxation": {"source": "a calculated one, made by putting other elements into a structure from the Materials Project or the Crystallography Open Database and relaxing it with the learned potential PET-OMat", "space_group": "Cm", "cell": {"a": 16.429, "b": 4.058, "c": 7.006, "beta": 115.16}, "sites": [["Na", "2a", 0, 0, 0], ["Na", "2a", 0.4884, 0, 0.4832], ["Zn", "2a", 0.1423, 0, 0.798], ["Zn", "2a", 0.2932, 0, 0.611], ["Zn", "2a", 0.6613, 0, 0.3408], ["Sn", "2a", 0.8064, 0, 0.1342], ["P", "2a", 0.1229, 0, 0.452], ["P", "2a", 0.3643, 0, 0.0022], ["P", "2a", 0.6335, 0, 0.9682], ["P", "2a", 0.8559, 0, 0.5296]]}}, "values": {"formation_energy_eV_per_atom": -0.417, "energy_above_hull_meV_per_atom": 25, "cohesive_energy_eV_per_atom": 2.75, "band_gap_eV": 0.57, "gap_is_direct": true, "least_direct_gap_eV": 0.57, "density_g_per_cm3": 3.91, "volume_Å3_per_atom": 20.61, "magnetic_order": "none", "formation_energy_with_spin_orbit_eV_per_atom": -0.416, "band_gap_with_spin_orbit_eV": 0.57, "least_direct_gap_with_spin_orbit_eV": 0.57, "dimensions_of_bonding": 3, "is_polar": true, "nearest_neighbours_Å": {"Zn–P": 2.28, "Sn–P": 2.5, "Na–P": 2.96}, "neighbours": {"Na1": "6 P at 2.96 to 3.06 Å [NaP₆ octahedron, angles 78 to 100°]", "Na2": "6 P at 3.06 to 3.17 Å [NaP₆ octahedron, angles 81 to 98°]", "Zn1": "3 P (1 at 2.28 and 2 at 2.36 Å) [ZnP₃ trigonal plane]", "Zn2": "4 P (2 at 2.42, 1 at 2.47 and 1 at 2.51 Å) and 2 Zn at 3.03 Å [ZnP₄ tetrahedron, angles 102 to 114°]", "Zn3": "4 P (2 at 2.31, 1 at 2.40 and 1 at 2.98 Å) and 2 Zn at 3.03 Å [ZnP₄ tetrahedron, uneven bonds, angles 98 to 120°]", "Sn": "4 P (1 at 2.50 and 3 at 2.55 Å) [SnP₄ tetrahedron, angles 104 to 114°]", "P1": "4 Zn (1 at 2.28, 2 at 2.31 and 1 at 2.51 Å) and 3 Na (1 at 2.96 and 2 at 3.07 Å)", "P2": "1 Zn at 2.47 Å, 2 Sn at 2.55 Å and 3 Na (2 at 3.01 and 1 at 3.10 Å)", "P3": "3 Zn (2 at 2.36 and 1 at 2.40 Å), 1 Sn at 2.55 Å and 3 Na (2 at 3.06 and 1 at 3.17 Å)", "P4": "3 Zn (2 at 2.42 and 1 at 2.98 Å), 1 Sn at 2.50 Å and 3 Na (1 at 3.05 and 2 at 3.06 Å)"}, "shortest_distances_of_other_pairs_Å": {"Na–Zn": 3.2, "Zn–Sn": 3.27, "Na–Sn": 3.55}, "lowest_mixture_of_other_formulas": [{"formula": "NaZnP", "space_group": "P6_3/mmc", "share_of_atoms": 0.6, "formation_energy_eV_per_atom": -0.553, "structure_is_by_analogy": true}, {"formula": "ZnSnP2", "space_group": "I-42d", "share_of_atoms": 0.4, "formation_energy_eV_per_atom": -0.275, "structure_is_from": "the Materials Project"}], "energy_above_that_mixture_meV_per_atom": 25}, "notes_on_the_results": {"notes": ["With a gap as narrow as this crystal's, r²SCAN can put the wrong valley lowest, as it does in Ge.", "Through its 6 P, Na1 shares edges with 6 Na, 5 Zn and 1 Sn, and corners with 5 Zn and 5 Sn. Through its 6 P, Na2 shares edges with 6 Na, 4 Zn and 2 Sn, and corners with 10 Zn and 1 Sn. Through its 3 P, Zn1 shares edges with 3 Na, and corners with 3 Na, 7 Zn (Zn–P–Zn 85 to 121°) and 2 Sn. Through its 4 P, Zn2 shares edges with 3 Na and 2 Zn, and corners with 6 Na, 3 Zn (Zn–P–Zn 85 to 112°) and 4 Sn. Through its 4 P, Zn3 shares edges with 3 Na, 2 Zn and 1 Sn, and corners with 6 Na and 6 Zn (Zn–P–Zn 115 to 121°). Through its 4 P, Sn shares edges with 3 Na and 1 Zn, and corners with 6 Na, 6 Zn and 2 Sn (Sn–P–Sn 104°).", "No moments survive from a start with parallel spins.", "The band gap is direct, at Γ.", "At its size, the gap in r²SCAN is typically 20 to 40% too narrow, by our tests, and can be under half the real one."]}, "run_times": {"relaxation_and_ground_state": ["The learned potential PET-MAD, first guess at the structure, which DFT may not use (10 atoms): 16 s on 4 vCPUs (AMD EPYC).", "r²SCAN single point, 4 runs (10 atoms): from 17 s (48 k-points, spin-polarised) to 32 s (200 k-points) on 4 vCPUs (Intel Xeon), summing to 1.7 min.", "r²SCAN relaxation (10 atoms, 96 k-points, 9 steps): 18 s on 16 vCPUs (Intel Xeon).", "r²SCAN single point with band energies (10 atoms, 135 k-points, bands at 182 k-points): 10 s on 16 vCPUs (AMD EPYC).", "r²SCAN single point with band energies (10 atoms, 135 k-points, bands at 5 k-points): 31 s on 4 vCPUs (Intel Xeon).", "r²SCAN+SOC single point with band energies (10 atoms, 60 k-points, bands at 11 k-points): 23 s on 16 vCPUs (Intel Xeon).", "Together these used 24 vCPU-minutes."]}}